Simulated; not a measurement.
{"formula": "Y5Ga2Si2", "space_group": "Cmce", "property": "orbital make-up of the electronic states", "method": {"name": "r²SCAN, with Löwdin's projections of the states", "program": "our DFT code", "known_error": "In our tests on 61 crystals, our DFT code and VASP agreed within 0.05 eV on a centre and 1 point on a share nine times in ten, but another choice of orbitals often changes a share by 10 to 60% of itself, and typically moves a centre by 0.1 eV, or by 0.3 for an early metal's d and 0.7 for a metal's p."}, "notes": ["Our DFT code projects the states on free atoms' orbitals, made orthogonal by Löwdin's method, and our own script averages over energy, so counts and shares are approximate.", "A shell's centre is the mean energy of the middle 80% of its filled states, over all its element's atoms, and its marks are the means around their 10% and 90% points. Its count includes its share of the bonds, so a formally empty shell has one too.", "Energies are from the Fermi level, and states are counted down to −17 eV. A shell may have gaps between its marks, so its centre is a mean and needn't be a level. Weight in a distant band can pull a mark far out, and the centre too.", "Densities of states are of both spins, and are converged to about 5%, except beside narrow peaks and in dips. Those at the Fermi level are averaged over about 0.1 eV, so beside a steep edge they take in its tail.", "The rest of the states lies in shells that aren't named, such as most elements' outer s, or in no orbital, as between the atoms. Most metals' empty p shells aren't projected on, so their neighbours' counts and shares take in part of that weight.", "The d shell of Y is wide enough to take in part of the neighbours' states, so its weight in the filled states and at the Fermi level can be too high."], "caution": "The crystal's structure or ground state is in some doubt; see the notes after the results.", "structure": {"cell": {"a": 15.028, "b": 7.636, "c": 7.57}, "sites": [["Y", "4a", 0, 0, 0], ["Y", "16g", 0.1362, 0.1824, 0.3239], ["Ga", "8d", 0.2109, 0, 0], ["Si", "8f", 0, 0.1146, 0.6175]], "relaxed_in": "r²SCAN", "starting_structure": "a calculated one from the Alexandria database"}, "values": {"filled_shells": {"Y 4d": {"electrons_per_atom": 2.0, "centre_eV": -1.83, "lower_mark_eV": -5.9, "upper_mark_eV": -0.2}, "Ga 4s": {"electrons_per_atom": 1.2, "centre_eV": -6.06, "lower_mark_eV": -6.9, "upper_mark_eV": -4.3}, "Ga 4p": {"electrons_per_atom": 2.4, "centre_eV": -1.36, "lower_mark_eV": -3.3, "upper_mark_eV": -0.3}, "Si 3p": {"electrons_per_atom": 3.1, "centre_eV": -2.39, "lower_mark_eV": -4.5, "upper_mark_eV": -1.0}}, "states_at_the_fermi_level_per_eV_per_atom": 0.84, "mean_states_per_eV_per_atom_in_ranges_from_the_fermi_level": {"−1.5 to 0 eV": 0.76, "−0.3 to 0 eV": 0.93, "0 to 0.3 eV": 0.7, "0 to 1.5 eV": 0.64}, "shares_at_the_fermi_level_percent": {"Y 4d": 66, "Ga 4p": 21, "Si 3p": 7, "Ga 4s": 1, "the rest": 6}, "states_at_the_fermi_level_per_eV_per_atom_of_its_element": {"Y 4d": 0.99, "Ga 4s": 0.034, "Ga 4p": 0.8, "Si 3p": 0.25}}, "ground_state": {"method": "r²SCAN", "program": "our DFT code", "energy_above_hull_meV_per_atom": 76, "magnetic_order": "none", "kind_of_order_is_decided_in_this_method": false}, "notes_on_the_results": {"notes": ["Within 1.5 eV of the Fermi level the density of states, per eV and atom and averaged over about 0.1 eV, is highest (1.05) at −0.15 eV. It stays above half of that from −0.33 to +0.28 eV. Within 1.5 eV of the Fermi level it is lowest (0.36) at −0.45 eV.", "The remaining notes are on the crystal's structure and ground state.", "The magnetic order is undecided, since the lowest states are too close to rank with confidence."]}, "run_times": {"this_property": ["Our DFT code, r²SCAN single point with density of states (18 atoms, 5×5×5 k-mesh, 900-point k-mesh for the density of states): 56 s on 16 vCPUs (Intel Xeon)."]}}